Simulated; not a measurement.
{"formula": "Cr6NiIr5", "space_group": "Immm", "property": "orbital make-up of the electronic states", "method": {"name": "r²SCAN, with Löwdin's projections of the states", "program": "our DFT code", "known_error": "In our tests on 61 crystals, our DFT code and VASP agreed within 0.05 eV on a centre and 1 point on a share nine times in ten, but another choice of orbitals often changes a share by 10 to 60% of itself, and typically moves a centre by 0.1 eV, or by 0.3 for an early metal's d and 0.7 for a metal's p."}, "notes": ["Our DFT code projects the states on free atoms' orbitals, made orthogonal by Löwdin's method, and our own script averages over energy, so counts and shares are approximate.", "A shell's centre is the mean energy of the middle 80% of its filled states, over all its element's atoms, and its marks are the means around their 10% and 90% points. Its count includes its share of the bonds, so a formally empty shell has one too.", "Energies are from the Fermi level, and states are counted down to −12 eV, or −17 for Cr 3d. A shell may have gaps between its marks, so its centre is a mean and needn't be a level. Weight in a distant band can pull a mark far out, and the centre too.", "Densities of states are of both spins, and are converged to about 5%, except beside narrow peaks and in dips. Those at the Fermi level are averaged over about 0.1 eV, so beside a steep edge they take in its tail.", "The rest of the states lies in shells that aren't named, such as most elements' outer s, or in no orbital, as between the atoms. Most metals' empty p shells aren't projected on, so their neighbours' counts and shares take in part of that weight.", "These states are calculated without spin–orbit coupling, which would split Ir 5d.", "The remaining notes are on the crystal's structure and ground state.", "r²SCAN puts the magnetic metals Cr, Fe and Co too low in energy beside many of their compounds, so one that has been made can seem unstable, most of all where that element is among its competing phases.", "r²SCAN can give a metal moments that are too large, or that the real one lacks, and can choose the wrong order.", "r²SCAN's large moments on Cr made several metals' volumes over 5% too large in our tests."], "structure": {"cell": {"a": 3.795, "b": 7.398, "c": 11.37}, "sites": [["Cr", "4g", 0, 0.2473, 0], ["Cr", "8l", 0, 0.251, 0.3349], ["Ni", "2b", 0, 0.5, 0.5], ["Ir", "2c", 0.5, 0.5, 0], ["Ir", "4i", 0, 0, 0.1608], ["Ir", "4j", 0.5, 0, 0.331]], "relaxed_in": "r²SCAN", "starting_structure": "a calculated one from the Alexandria database"}, "values": {"filled_shells": {"Cr 3d": {"electrons_per_atom": 5.0, "centre_eV": -2.04, "lower_mark_eV": -4.8, "upper_mark_eV": -0.4}, "Ni 3d": {"electrons_per_atom": 8.8, "centre_eV": -1.99, "lower_mark_eV": -3.8, "upper_mark_eV": -0.8}, "Ir 5d": {"electrons_per_atom": 7.9, "centre_eV": -3.28, "lower_mark_eV": -5.4, "upper_mark_eV": -0.8}}, "states_at_the_fermi_level_per_eV_per_atom": 1.17, "mean_states_per_eV_per_atom_in_ranges_from_the_fermi_level": {"−1.5 to 0 eV": 1.44, "−0.3 to 0 eV": 1.23, "0 to 0.3 eV": 0.83, "0 to 1.5 eV": 0.56}, "shares_at_the_fermi_level_percent": {"Cr 3d": 48, "Ir 5d": 30, "Ni 3d": 4, "the rest": 18}, "states_at_the_fermi_level_per_eV_per_atom_of_its_element": {"Cr 3d": 1.12, "Ni 3d": 0.61, "Ir 5d": 0.83}}, "ground_state": {"method": "r²SCAN", "program": "our DFT code", "energy_above_hull_meV_per_atom": 6, "magnetic_order": "antiferromagnetic"}, "notes_on_the_results": {"notes": ["Within 1.5 eV of the Fermi level the density of states, per eV and atom and averaged over about 0.1 eV, is highest (1.75) at −0.65 eV. Within 1.5 eV of the Fermi level it is lowest (0.35) at the upper end of that range."]}, "run_times": {"this_property": ["Our DFT code, r²SCAN single point with density of states (24 atoms, 135 k-points, 918-point k-mesh for the density of states, spin-polarised): 86 s on 16 vCPUs (AMD EPYC)."]}}